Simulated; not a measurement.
{"formula": "C4H5BK2O7", "space_group": "P2_12_12_1", "property": "orbital make-up of the electronic states", "method": {"name": "r²SCAN+rVV10, with Löwdin's projections of the states", "program": "our DFT code", "known_error": "In our tests on 61 crystals, our DFT code and VASP agreed within 0.05 eV on a centre and 1 point on a share nine times in ten, but another choice of orbitals often changes a share by 10 to 60% of itself, and typically moves a centre by 0.1 eV, or by 0.3 for an early metal's d and 0.7 for a metal's p."}, "notes": ["Our DFT code projects the states on free atoms' orbitals, made orthogonal by Löwdin's method, and our own script averages over energy, so counts and shares are approximate.", "A shell's centre is the mean energy of the middle 80% of its filled states, over all its element's atoms, and its marks are the means around their 10% and 90% points. Its count includes its share of the bonds, so a formally empty shell has one too.", "What a shell has below the lowest energy that is counted, as in the 2s bands of N, O and F, is left out, so its count can be short.", "Energies are from the valence-band top, and states are counted down to −12 eV, or −17 for K 3p. A shell may have gaps between its marks, so its centre is a mean and needn't be a level. Weight in a distant band can pull a mark far out, and the centre too.", "The shares of the highest filled and the lowest empty state are means over any states that are degenerate with them. Those within 0.3 eV can differ, since a flatter band nearby can outweigh that state.", "The rest of the states lies in shells that aren't named, such as most elements' outer s, or in no orbital, as between the atoms. Most metals' empty p shells aren't projected on, so their neighbours' counts and shares take in part of that weight.", "The remaining notes are on the crystal's structure and ground state.", "The gap in r²SCAN+rVV10 is typically 20 to 30% too narrow, by our tests."], "values": {"filled_shells": {"K 3p": {"electrons_per_atom": 6.0, "centre_eV": -11.24, "lower_mark_eV": -11.6, "upper_mark_eV": -10.9}, "H 1s": {"electrons_per_atom": 0.5, "centre_eV": -6.15, "lower_mark_eV": -9.1, "upper_mark_eV": -2.8}, "B 2p": {"electrons_per_atom": 1.1, "centre_eV": -5.03, "lower_mark_eV": -7.5, "upper_mark_eV": -3.4}, "C 2p": {"electrons_per_atom": 2.4, "centre_eV": -4.74, "lower_mark_eV": -9.4, "upper_mark_eV": -0.7}, "O 2p": {"electrons_per_atom": 4.9, "centre_eV": -2.99, "lower_mark_eV": -7.2, "upper_mark_eV": -0.4}}, "shares_within_0.3_eV_of_the_valence_band_top_percent": {"O 2p": 80, "C 2p": 16, "H 1s": 1, "the rest": 2}, "shares_within_0.3_eV_of_the_conduction_band_bottom_percent": {"C 2p": 72, "O 2p": 22, "the rest": 6}, "shares_of_the_highest_filled_state_percent": {"O 2p": 71, "C 2p": 27, "the rest": 1}, "shares_of_the_lowest_empty_state_percent": {"C 2p": 72, "O 2p": 22, "the rest": 6}}, "structure": {"cell": {"a": 6.371, "b": 10.253, "c": 13.011}, "sites": [["K", "4a", 0.0457, 0.128, 0.4188], ["K", "4a", 0.204, 0.4607, 0.8052], ["H", "4a", 0.0231, 0.3077, 0.2061], ["H", "4a", 0.1267, 0.2453, 0.9758], ["H", "4a", 0.0846, 0.2212, 0.6395], ["H", "4a", 0.1939, 0.0339, 0.0425], ["H", "4a", 0.2141, 0.0805, 0.2092], ["B", "4a", 0.2011, 0.886, 0.213], ["C", "4a", 0.0274, 0.1649, 0.9522], ["C", "4a", 0.0651, 0.0457, 0.9885], ["C", "4a", 0.0516, 0.4232, 0.5365], ["C", "4a", 0.1441, 0.7009, 0.6196], ["O", "4a", 0.0025, 0.3676, 0.6198], ["O", "4a", 0.0971, 0.7785, 0.25], ["O", "4a", 0.1344, 0.8155, 0.6545], ["O", "4a", 0.1292, 0.0077, 0.2382], ["O", "4a", 0.1291, 0.1282, 0.6493], ["O", "4a", 0.1779, 0.38, 0.4706], ["O", "4a", 0.2129, 0.3809, 0.1399]], "relaxed_in": "r²SCAN+rVV10", "starting_structure": "a measured one from the Crystallography Open Database"}, "ground_state": {"method": "r²SCAN+rVV10", "program": "our DFT code", "energy_above_hull_meV_per_atom": 106, "magnetic_order": "none"}, "notes_on_the_results": {"notes": ["The highest energy at which K 3p holds most of the states is −10.95 eV, and the next band begins 0.10 eV above that."]}, "run_times": {"this_property": ["Our DFT code, r²SCAN+rVV10 single point with density of states (76 atoms, 36 k-points, 270-point k-mesh for the density of states): 5.7 min on 16 vCPUs (AMD EPYC)."]}}